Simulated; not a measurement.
{"formula": "MgZr2Ga", "space_group": "P4/mmm", "property": "relaxed structure and formation energy", "method": {"name": "r²SCAN", "program": "dft", "known_error": "On alloys and other crystals with few anions or none in our tests, it missed measured formation enthalpies by 0.05 eV per atom and volumes by 1.5% on average. Its competing phases and elements may have used any of our builds. Put on one zero, their energies agreed within 0.13 meV per atom in nine of ten, but about one magnetic run in fifty ended in another state."}, "notes": ["A learned potential took the relaxation's first steps, and DFT finished it. No distortion of lower symmetry was looked for, except any that an order of spins or orbitals brings, so the crystal may be unstable against one.", "The hull is built from a list of measured and predicted phases of these elements, in the same method. Most of those were relaxed by a learned potential and then loosely by DFT, which in a few left the potential's cell as it was.", "In our tests the cohesive energies of 22 transition metals missed by 0.4 eV per atom on average, and a compound carries its elements' errors in proportion.", "The states at the Fermi level are averaged over about 0.1 eV.", "The formation energy is relative to hcp Mg, ω-Zr (lower in r²SCAN than its usual form) and α-Ga.", "Our list of phases has no other structure of this formula, so none was compared."], "caution": "Some of these results are doubtful; see the notes after them.", "structure": {"cell": {"a": 4.362, "c": 4.197}, "sites": [["Mg", "1a", 0, 0, 0], ["Zr", "2e", 0, 0.5, 0.5], ["Ga", "1c", 0.5, 0.5, 0]], "relaxed_in": "r²SCAN", "before_relaxation": {"source": "a calculated one from the Alexandria database", "space_group": "P4/mmm", "cell": {"a": 4.365, "c": 4.226}, "sites": [["Mg", "1a", 0, 0, 0], ["Zr", "2e", 0, 0.5, 0.5], ["Ga", "1c", 0.5, 0.5, 0]]}}, "values": {"formation_energy_eV_per_atom": -0.28, "energy_above_hull_meV_per_atom": 117, "cohesive_energy_eV_per_atom": 4.26, "band_gap_eV": 0.0, "states_at_fermi_level_per_eV_per_atom": 0.84, "unenhanced_sommerfeld_coefficient_mJ_per_K2_per_mol_of_atoms": 1.97, "density_g_per_cm3": 5.75, "volume_Å3_per_atom": 19.96, "magnetic_order": "none", "list_of_orders": [{"order": "parallel spins", "energy_meV_per_magnetic_atom": -2.6}, {"order": "no moments", "energy_meV_per_magnetic_atom": 0}], "dimensions_of_bonding": 3, "is_polar": false, "nearest_neighbours_Å": {"Mg–Zr": 3.03, "Zr–Ga": 3.03}, "neighbours": {"Mg": "8 Zr at 3.03 Å and 4 Ga at 3.08 Å [cuboctahedron]", "Zr": "4 Mg at 3.03 Å, 4 Ga at 3.03 Å and 4 Zr at 3.08 Å [cuboctahedron]", "Ga": "8 Zr at 3.03 Å and 4 Mg at 3.08 Å [cuboctahedron]"}, "lowest_mixture_of_other_formulas": [{"formula": "Zr2Ga", "space_group": "I4/mcm", "share_of_atoms": 0.75, "formation_energy_eV_per_atom": -0.53, "structure_is_from": "the Materials Project"}, {"formula": "Mg", "share_of_atoms": 0.25}], "energy_above_that_mixture_meV_per_atom": 117}, "notes_on_the_results": {"notes": ["This is the lowest state found from eight collinear starts. The list's distances and energies, per Zr, are from rougher runs with fewer k-points, on the structure relaxed from parallel spins. With the two compared states relaxed and with the full k-points, the lowest of them loses its moments."]}, "run_times": {"relaxation_and_ground_state": ["The learned potential PET-MAD, first guess at the structure, which DFT may not use (4 atoms): 19 s on 4 vCPUs (AMD EPYC).", "r²SCAN single point, 10 runs: from 5 s (4 atoms, 108 k-points, spin-polarised) to 20 s (8 atoms, 192 k-points, spin-polarised, light settings) on 4 vCPUs, summing to 1.8 min.", "r²SCAN relaxation (4 atoms, 432 k-points, 4 steps): 12 s on 4 vCPUs (AMD EPYC).", "r²SCAN relaxation, 5 runs (4 atoms, 2,592 k-points, 5 steps): from 7 s to 19 s (spin-polarised) on 16 vCPUs (AMD EPYC), summing to 72 s.", "r²SCAN single point with band energies (4 atoms, 588 k-points, bands at 258 k-points): 6 s on 4 vCPUs (AMD EPYC).", "Together these used 29 vCPU-minutes."]}}